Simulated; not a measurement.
{"formula": "C10H12MnN2O6", "space_group": "C2/c", "property": "electric field gradients and quadrupole couplings", "method": {"name": "r²SCAN+rVV10", "program": "dft", "known_error": "In our tests on 74 crystals, none a known magnet or with a U, 83 quadrupole couplings lay typically 10% from the measured ones, but small ones can be far off, and in four salts with nearly degenerate d orbitals Fe's Mössbauer splittings were mostly 1.6 to 3 times too large."}, "notes": ["The gradients are for atoms at rest. Vzz is the tensor's principal value of largest size. A coupling is the size of eQVzz/h, for the isotope's tabulated quadrupole moment Q (Stone, IAEA, INDC(NDS)-0833, 2021). A site's number counts its element's sites in the structure's order.", "The gradients are those of the magnetic state, whose order, uneven filling of the orbitals or slight distortion can give a site a gradient or an asymmetry that the structure's symmetry forbids. Where it makes a site's atoms differ, the largest is given. An NQR line leaves out the hyperfine field of that order, which would split it.", "Our tests had no ²H, and no ¹⁴N in a molecule. Where water or a CH₃, NH₃ or NH₄ group turns, a measured coupling is an average, and can be far smaller.", "The remaining notes are on the crystal's structure and ground state.", "Without a U, the gap in r²SCAN+rVV10 of a compound with moments on an open d shell can be several times too narrow.", "r²SCAN+rVV10 can choose the wrong magnetic order, or give one to a crystal that really has none."], "values": {"sites": {"N": {"Vzz_1e21_V_per_m2": -6.53, "asymmetry": 0.31, "isotope": "14N", "quadrupole_coupling_size_MHz": 3.23, "highest_NQR_line_MHz": 2.68}, "H1": {"Vzz_1e21_V_per_m2": 2.81, "asymmetry": 0.01, "isotope": "2H", "quadrupole_coupling_size_MHz": 0.194, "highest_NQR_line_MHz": 0.146}, "H2": {"Vzz_1e21_V_per_m2": 2.74, "asymmetry": 0.01, "isotope": "2H", "quadrupole_coupling_size_MHz": 0.189, "highest_NQR_line_MHz": 0.142}, "H3": {"Vzz_1e21_V_per_m2": 3.19, "asymmetry": 0.13, "isotope": "2H", "quadrupole_coupling_size_MHz": 0.22, "highest_NQR_line_MHz": 0.172}, "H4": {"Vzz_1e21_V_per_m2": 2.86, "asymmetry": 0.01, "isotope": "2H", "quadrupole_coupling_size_MHz": 0.198, "highest_NQR_line_MHz": 0.149}, "H5": {"Vzz_1e21_V_per_m2": 2.76, "asymmetry": 0.02, "isotope": "2H", "quadrupole_coupling_size_MHz": 0.191, "highest_NQR_line_MHz": 0.144}, "H6": {"Vzz_1e21_V_per_m2": 2.49, "asymmetry": 0.04, "isotope": "2H", "quadrupole_coupling_size_MHz": 0.172, "highest_NQR_line_MHz": 0.131}, "Mn": {"Vzz_1e21_V_per_m2": -1.25, "asymmetry": 0.05, "Vzz_axis": "at 70° to its shortest bond (to O)", "isotope": "55Mn", "quadrupole_coupling_size_MHz": 9.96, "highest_NQR_line_MHz": 2.99}, "C1": {"Vzz_1e21_V_per_m2": 3.83, "asymmetry": 0.42}, "C2": {"Vzz_1e21_V_per_m2": 3.79, "asymmetry": 0.51}, "C3": {"Vzz_1e21_V_per_m2": 0.85, "asymmetry": 0.62}, "C4": {"Vzz_1e21_V_per_m2": 1.14, "asymmetry": 0.78}, "C5": {"Vzz_1e21_V_per_m2": 3.03, "asymmetry": 0.27}, "O1": {"Vzz_1e21_V_per_m2": -12.7, "asymmetry": 0.71, "isotope": "17O", "quadrupole_coupling_size_MHz": 7.84, "highest_NQR_line_MHz": 2.18}, "O2": {"Vzz_1e21_V_per_m2": -13.1, "asymmetry": 0.69, "isotope": "17O", "quadrupole_coupling_size_MHz": 8.08, "highest_NQR_line_MHz": 2.25}, "O3": {"Vzz_1e21_V_per_m2": -13.2, "asymmetry": 0.53, "isotope": "17O", "quadrupole_coupling_size_MHz": 8.14, "highest_NQR_line_MHz": 2.33}}}, "structure": {"cell": {"a": 12.661, "b": 9.794, "c": 8.248, "beta": 91.51}, "sites": [["N", "8f", 0.1247, 0.1904, 0.385], ["H", "8f", 0.0753, 0.387, 0.1339], ["H", "8f", 0.0891, 0.51, 0.386], ["H", "8f", 0.112, 0.0964, 0.4342], ["H", "8f", 0.213, 0.4131, 0.133], ["H", "8f", 0.2216, 0.4592, 0.4174], ["H", "8f", 0.2509, 0.1912, 0.2244], ["Mn", "4e", 0, 0.8488, 0.25], ["C", "8f", 0.116, 0.1243, 0.0938], ["C", "8f", 0.1139, 0.3034, 0.4739], ["C", "8f", 0.1439, 0.4251, 0.373], ["C", "8f", 0.1493, 0.3688, 0.201], ["C", "8f", 0.166, 0.215, 0.2243], ["O", "8f", 0.0856, 0.3071, 0.6175], ["O", "8f", 0.0906, 0.0043, 0.1334], ["O", "8f", 0.1108, 0.1712, 0.9523]], "relaxed_in": "r²SCAN+rVV10", "starting_structure": "a measured one from the Crystallography Open Database"}, "ground_state": {"method": "r²SCAN+rVV10", "program": "dft", "energy_above_hull_meV_per_atom": 132, "magnetic_order": "antiferromagnetic"}, "notes_on_the_results": {"notes": ["By Löwdin's projections, Mn's d orbitals hold 5.21 electrons, and dxy + dx²−y² − (dxz + dyz)/2 − dz² is −0.01, with z along the axis of Vzz. These counts move charge from anions to cations, so they compare only between sites with like neighbours, and to about 0.03 electron. A positive imbalance makes Vzz more positive, but uneven p orbitals, which aren't counted, often outweigh it.", "The remaining notes are on the crystal's structure and ground state.", "Its volume ends 6% smaller than in the measured structure from which it began. The calculation leaves out thermal and zero-point expansion."]}, "run_times": {"this_property": ["r²SCAN+rVV10 single point with electric field gradients (62 atoms, 90 k-points, spin-polarised): 93 s on 16 vCPUs (AMD EPYC).", "r²SCAN+rVV10 single point (62 atoms, 90 k-points, spin-polarised): 2.3 min on 16 vCPUs (AMD EPYC).", "Together these used 62 vCPU-minutes."]}}